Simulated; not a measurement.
{"formula": "NaSrNb2O6F", "space_group": "I-4m2", "property": "effective masses", "method": {"name": "r²SCAN without spin–orbit coupling or phonons, as the bare bands' conductivity masses, averaged over each edge's carriers at 300 K", "program": "The DFT code and BoltzTraP2 26.3.1", "known_error": "In our tests against HSE06 with spin–orbit coupling, r²SCAN's mean masses were 8% off for the electrons of 12 semiconductors and 13% off for the holes of nine, which were mostly too light."}, "notes": ["A carrier's mass is the harmonic mean over directions.", "The distance to the next band is the least at one k-point, among the states within 0.1 eV of the edge.", "Values are capped at 50 mₑ. A heavier mass is only rough, and the interpolation's noise can make it far too light.", "Coordinates of k are in the reciprocal axes of the conventional cell.", "The remaining notes are on the crystal's structure and ground state.", "The gap in r²SCAN is typically 20 to 30% too narrow, by our tests."], "caution": "Some of these results are doubtful; see the notes after them.", "values": {"electron_mass_mₑ": 0.57, "electron_masses_by_direction_mₑ": {"in the ab plane": 0.38, "along c": "over 50"}, "electron_density_of_states_mass_mₑ": 1.6, "effective_density_of_conduction_states_at_300_K_per_cm3": 4.9e+19, "conduction_bottom_at": "Γ", "distance_to_the_next_conduction_band_eV": 0.02, "hole_mass_mₑ": 1.5, "hole_masses_by_direction_mₑ": {"in the ab plane": 0.99, "along c": "over 50"}, "hole_density_of_states_mass_mₑ": 2.7, "effective_density_of_valence_states_at_300_K_per_cm3": 1.1e+20, "valence_top_at": "zone-boundary point k = (0.5, 0.5, 0.5)", "distance_to_the_next_valence_band_eV": 0.04}, "structure": {"cell": {"a": 3.845, "c": 21.86}, "sites": [["Na", "2a", 0, 0, 0], ["Sr", "2c", 0, 0.5, 0.25], ["Nb", "4f", 0, 0.5, 0.6401], ["O", "4e", 0, 0, 0.1627], ["O", "4e", 0, 0, 0.3363], ["O", "4f", 0, 0.5, 0.5593], ["F", "2d", 0, 0.5, 0.75]], "relaxed_in": "r²SCAN", "starting_structure": "a calculated one from the Alexandria database"}, "ground_state": {"method": "r²SCAN", "program": "dft", "energy_above_hull_meV_per_atom": 16, "magnetic_order": "none"}, "notes_on_the_results": {"notes": ["Electrons, whose edge lies at Γ: 0.38 mₑ in the ab plane and over 38000 along c, with a harmonic mean of 0.57. Their density-of-states mass, with all bands and valleys, is 1.56 mₑ. At the edge's own wavevector, the next band lies 0.03 eV higher. Among the states within 0.1 eV of the edge, that vertical distance falls to about 0.02 eV.", "Holes, whose edge lies at the zone-boundary point k = (0.5, 0.5, 0.5): 0.99 mₑ in the ab plane and over 39000 along c, with a harmonic mean of 1.48. Their density-of-states mass, with all bands and valleys, is 2.69 mₑ. At the edge's own wavevector, the next band lies 0.05 eV lower. Among the states within 0.1 eV of the edge, that vertical distance falls to about 0.04 eV.", "HSE06 puts the valence top at zone-boundary point k = (0.5, 0.5, 0), so the holes' masses may differ from these."]}, "run_times": {"this_property": ["r²SCAN single point with band energies, 4 runs (11 atoms, 72 k-points): from 11 s (bands at 2 k-points) to 25 s (bands at 103 k-points) on 4 vCPUs (Intel Xeon), summing to 72 s.", "r²SCAN single point with band energies, 3 runs (11 atoms, 72 k-points): from 6 s (bands at 163 k-points) to 9 s (bands at 320 k-points) on 16 vCPUs (AMD EPYC), summing to 22 s.", "BoltzTraP2, band interpolation and Boltzmann transport (11 atoms, 4 bands, 388 irreducible k-points): 15 s on 4 vCPUs (AMD EPYC).", "Together these used 12 vCPU-minutes."]}}